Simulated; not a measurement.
{"formula": "Bi6HfO8(PO4)2", "space_group": "C2", "property": "point defect", "of": {"defect": "O vacancy", "site": ["O", "2b", 0, 0.7638, 0.5]}, "method": {"name": "HSE06 supercell at one k-point, with the atoms held where r²SCAN left them after a search in PBEsol, and corrected for its size", "program": "VASP 6.6.1, with our DFT code for the band gap and the permittivities, and pydefect 0.10.1 for the correction", "known_error": "Seven anion vacancies' levels were 0.5 eV from measured ones on average."}, "notes": ["In such a compound of Bi, HSE06's gap may be too wide as well as too narrow, and the levels' depths err with it.", "The remaining notes are on the crystal's structure and ground state.", "With spin–orbit coupling a gap in r²SCAN is usually too narrow, so it needn't be nearer the real one than the gap without."], "caution": "Some of these results are doubtful; see the notes after them.", "values": {"host_band_gap_eV": 4.11, "stable_charges": [2, 0], "further_charges_may_be_stable": true, "transition_levels": [{"charges": "+2/0", "above_valence_band_eV": 2.8, "below_conduction_band_eV": 1.32}]}, "structure": {"cell": {"a": 15.581, "b": 5.458, "c": 11.429, "beta": 132.78}, "sites": [["Bi", "4c", 0.0089, 0, 0.3503], ["Bi", "4c", 0.1654, 0.4974, 0.6786], ["Bi", "4c", 0.1799, 0.5556, 0.0174], ["Hf", "2a", 0, 0.9827, 0], ["P", "4c", 0.1326, 0.4794, 0.2774], ["O", "2b", 0, 0.2493, 0.5], ["O", "2b", 0, 0.7638, 0.5], ["O", "4c", 0.0507, 0.6972, 0.166], ["O", "4c", 0.0683, 0.2427, 0.172], ["O", "4c", 0.1383, 0.4644, 0.4144], ["O", "4c", 0.1465, 0.7367, 0.8189], ["O", "4c", 0.1474, 0.2304, 0.8142], ["O", "4c", 0.1529, 0.9294, 0.058], ["O", "4c", 0.2486, 0.5017, 0.318]], "relaxed_in": "r²SCAN", "starting_structure": "a guess, made by putting other elements into another crystal's structure, and relaxing or resizing it with learned potentials"}, "ground_state": {"method": "r²SCAN", "program": "our DFT code", "energy_above_hull_meV_per_atom": 0, "magnetic_order": "none"}, "notes_on_the_results": {"notes": ["Charges from +2 to 0 were calculated, in a supercell of 75 atoms whose images lie 11.3 Å apart. There, at one mean-value k-point, away from Γ, VASP relaxed eight defect structures with PBEsol, and then, with r²SCAN, the best at each charge that the defect held. A relaxation stops, often at its first step in the second functional, once it is predicted to gain under 4 meV more in the first or 8 meV in the second, and that gain is counted. One that runs out of steps may have up to 50 meV left. The size correction (after Kumagai and Oba) uses a static permittivity of 19 to 47 by axis. Of three sites it is on the one that is lowest at a charge of +2, by 0.80 and 2.51 eV in PBEsol. Its other charges were started only there, and on another site its levels may differ. Of the nine sites that O has, only three were calculated.", "VASP then ran HSE06 on three of the defect's structures and on the perfect cell, with the atoms held. Those are the states that were stable in r²SCAN or might become so, and the hybrid hasn't tested any other charge. The valence-band top is the perfect cell's highest level, moved by r²SCAN's step from its k-point to the true top, and the gap of 4.1 eV is HSE06's by our DFT code. These values leave out spin–orbit coupling, which narrows the ground state's gap by 0.35 eV.", "As the Fermi level rises through the gap, the defect's charge goes from +2 to 0. (+2/0) lies 2.80 eV above the valence-band top and 1.32 eV below the conduction-band bottom. It takes more than one electron at once (negative U), and there the charge +1 lies 0.31 eV higher. No negative state was found to be stable in the gap.", "Counting from the valence-band top, the study from r²SCAN's energies, in the same gap, has (+2/0) at 2.76 eV.", "At a charge of +2, its 4 nearest Bi (at first 2.22 to 2.40 Å away) move by 0.1 to 0.3 Å outwards, and its 3 nearest O (at first 2.65 to 2.69 Å away) move about 0.25 Å inwards. At a charge of 0, its 4 nearest Bi (at first 2.22 to 2.40 Å away) move by up to 0.1 Å outwards and 0.2 Å inwards, and its 3 nearest O (at first 2.65 to 2.69 Å away) move about 0.05 Å outwards.", "No run was made at a negative charge, since the search stops where PBEsol shows no level of the defect's own for more electrons, so such a state isn't ruled out.", "The remaining notes are on the crystal's structure and ground state.", "Without spin–orbit coupling, a wide gap in r²SCAN of an oxide of Bi is typically within about 10% of the measured edge of absorption."]}, "run_times": {"this_property": ["Our DFT code, r²SCAN single point (25 atoms, 24 k-points): 18 s on 4 vCPUs (AMD EPYC).", "Our DFT code, HSE06 single point with band energies (25 atoms, 24 k-points, bands at 1 k-point): 2.7 min on 16 vCPUs (AMD EPYC).", "Our DFT code, r²SCAN single point with band energies (25 atoms, 72 k-points, bands at 4 k-points): 15 s on 16 vCPUs (AMD EPYC).", "Our DFT code, r²SCAN DFPT Γ-point phonons, permittivity and Born charges with their ground state (25 atoms, 24 k-points, further k-points of its own for the field's response): 1.8 min on 16 vCPUs (AMD EPYC).", "Our DFT code, r²SCAN DFPT Γ-point phonons with their ground state (25 atoms, 120 k-points): 4.3 min on 16 vCPUs (AMD EPYC).", "pydefect, finite-size charge corrections, 10 runs: 2 to 3 s each on 4 vCPUs, summing to 23 s.", "Its runs, timed or not, include those on the perfect crystal, and the semilocal search for the defect's structures."]}}